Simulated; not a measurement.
{"formula": "CeRhSb", "space_group": "Pnma", "property": "optical response and colour of a metal", "method": {"name": "r²SCAN", "program": "dft", "known_error": "In our tests on 21 metals, its reflectance near 633 nm missed the measured one by 4 percentage points in the median, but by 19 to 28 in copper, TiN and AuAl₂, and in an earlier test by 38 in VN."}, "notes": ["The spectrum is that of independent particles, without local fields or spin–orbit coupling. The free electrons' damping isn't calculated, but taken as 0.1 eV. The transitions between bands are smeared by 0.1 eV, and their lifetimes, which would smooth peaks and dips, are left out.", "A reflectance is a flat surface's at normal incidence, and the colour is that of its mirror reflection in daylight. They and ε are means over polarisations. The film is free-standing and has that mean ε, and the sunlight is AM1.5G. The sphere is far smaller than the wavelength, and a value for a range is a mean over photon energy.", "These are the figures of the magnetic order that is given, and can change much with that order. The plasma energy and colour can be far off if the moments are false. Correlation, which makes the electrons of a narrow f band heavier, is left out, so the real plasma energies are probably lower. r²SCAN misplaces the f levels of Ce, so the transitions from or to them are unreliable.", "The lowest plasmon is taken as the first energy at which ε₁ rises through zero with an ε₂ under 2, or under 5 if that zero is sharp. The strongest peak of energy loss can lie far higher. Over 8 eV ε₁ often grazes zero, so the plasmon can be many eV wide, and another zero could have counted. Its energy hasn't been tested against measurement.", "The remaining notes are on the crystal's structure and ground state.", "r²SCAN leaves the 4f electron of trivalent Ce at the Fermi level, which can make an insulator a metal. A partly filled 4f shell has several states in r²SCAN, and a calculation can end in one that is up to 0.1 eV per atom above the lowest.", "r²SCAN can give a metal moments that are too large, or that the real one lacks, and can choose the wrong order."], "caution": "The crystal's structure or ground state is in some doubt; see the notes after the results.", "structure": {"cell": {"a": 7.437, "b": 4.66, "c": 7.811}, "sites": [["Ce", "4c", 0.0155, 0.25, 0.1998], ["Rh", "4c", 0.2967, 0.25, 0.92], ["Sb", "4c", 0.1854, 0.25, 0.5906]], "relaxed_in": "r²SCAN", "starting_structure": "a measured one from the Crystallography Open Database"}, "values": {"unscreened_plasma_energy_of_free_electrons_eV": 1.89, "least_unscreened_plasma_energy_over_polarisations_eV": 1.79, "polarisation_of_plasmon_and_onset": "none, as they are those of the mean ε", "lowest_plasmon_eV": 15.36, "interband_onset_eV": null, "reflectance_percent": {"450 nm": 43, "550 nm": 45, "633 nm": 46, "650 nm": 46}, "permittivity_at_633_nm": {"ε1": 6.2, "ε2": 17}, "interband_ε2": {"0.5 eV": 34, "0.75 eV": 15, "1 eV": 21, "1.25 eV": 20, "1.5 eV": 17, "2 eV": 17, "3 eV": 13, "5 eV": 9.3}, "colour_CIELAB": {"L*": 73, "a*": 0, "b*": 2, "C*": 2}, "sunlight_absorbed_by_an_opaque_piece_percent": 53, "daylight_through_a_10_nm_film_percent": 29, "width_of_hyperbolic_range_eV": 0.0, "absorption_of_a_small_sphere_in_water_um2_per_um3": {"400 to 700 nm": 14, "700 to 1350 nm": 5.6}, "mean_interband_ε2_from_800_to_2500_nm": 20}, "ground_state": {"method": "r²SCAN", "program": "dft", "energy_above_hull_meV_per_atom": 0, "magnetic_order": "antiferromagnetic"}, "notes_on_the_results": {"notes": ["The free electrons' plasma energy is 1.89 eV (1.8 along a, 1.9 along b and 2.0 along c). The mean ε₁ first rises through zero at 0.73 eV, but with an ε₂ of 16 that is too damped to count as a plasmon. The lowest zero that is sharp, or has little loss, is the plasmon at 15.36 eV.", "Up to 8 eV, the mean ε₂ of the transitions between bands has a local peak of 21 at 1.1 eV. It is already over 1 at 0.3 eV, the lowest energy that is looked at, so no onset is given. A clear window, in which it stays under 1 just above the plasmon, is looked for only where the plasmon lies under 5 eV.", "At 633 nm, depending on the polarisation, it reflects 48% along a, 46% along b and 46% along c, a contrast of 2 points.", "The absorption of a small sphere of it in water has no strong, clear peak between 0.5 and 5 eV, but rises to 53 μm² per μm³ by 5 eV. The sphere's plasmon needs ε₁ near −3.5 and a small ε₂.", "From 4.74 eV to 5.89 eV, ε₁ is negative for one polarisation and positive for another, and that is the widest of several such stretches. But to count as hyperbolic it has to be larger in size than ε₂ in both, and no such range is 0.05 eV wide. Within that stretch it comes nearest at 5.60 eV, where ε is −0.97 + 7.2i along a, 0.44 + 8.7i along b and −1.3 + 7.8i along c.", "The remaining notes are on the crystal's structure and ground state.", "A further run with spin–orbit coupling ended with markedly other moments than the ground state's, which may or may not be the coupling's doing."]}, "run_times": {"this_property": ["r²SCAN single point with independent-particle optics (24 atoms, 192 k-points, 288 empty bands, spin-polarised): 7.0 h on 32 vCPUs (AMD EPYC)."]}}